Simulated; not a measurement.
{"formula": "CsTe2F9", "space_group": "P-1", "property": "relaxed structure and formation energy", "method": {"name": "r²SCAN+rVV10", "program": "our DFT code", "known_error": "On layered crystals in our tests, it missed measured formation enthalpies by 0.08 eV per atom and volumes by 1.9% on average; but in 131 F-rich crystals, r²SCAN+rVV10, mostly without a U, made every volume smaller than the measured one, by 6% on average. Its competing phases and elements may have used any of our builds. Put on one zero, their energies agreed within 0.13 meV per atom in nine of ten, but about one magnetic run in fifty ended in another state."}, "notes": ["A learned potential took the relaxation's first steps, and DFT finished it. No distortion of lower symmetry was looked for, except any that an order of spins or orbitals brings, so the crystal may be unstable against one.", "The values with spin–orbit coupling rest on a further run, with no atom moved. All the others leave it out. In our tests on six compounds, our DFT code and VASP differed by 0.01 eV per atom on average in the coupling's effect on the formation energy.", "The hull is built from a list of measured and predicted phases of these elements, in the same method. Most of those were relaxed by a learned potential and then loosely by DFT, which in a few left the potential's cell as it was.", "A label such as Te1 counts that element's sites, in the structure's order.", "The formation energy is relative to bcc Cs, trigonal Te and F₂ molecules.", "Our list of phases has no other structure of this formula, so none was compared.", "The gap of a halide in r²SCAN+rVV10 is typically 25 to 35% too narrow, by our tests."], "values": {"formation_energy_eV_per_atom": -2.482, "energy_above_hull_meV_per_atom": 0, "cohesive_energy_eV_per_atom": 3.63, "band_gap_eV": 5.11, "gap_is_direct": false, "least_direct_gap_eV": 5.14, "density_g_per_cm3": 4.52, "volume_Å3_per_atom": 17.12, "magnetic_order": "none", "formation_energy_with_spin_orbit_eV_per_atom": -2.47, "band_gap_with_spin_orbit_eV": 5.02, "least_direct_gap_with_spin_orbit_eV": 5.05, "dimensions_of_bonding": 2, "is_polar": false, "nearest_neighbours_Å": {"Te–F": 1.88, "Cs–F": 2.95}, "neighbours": {"Cs": "12 F at 2.95 to 3.41 Å [1 more F at 3.93 Å]", "Te1": "5 F at 1.89 to 2.02 Å", "Te2": "4 F (2 at 1.88, 1 at 1.97 and 1 at 1.98 Å)", "F1, F5 and F9": "1 Te at 1.88 to 2.02 Å and 1 Cs at 3.04 to 3.19 Å", "F2, F3 and F8": "1 Te at 1.88 to 1.97 Å and 2 Cs at 2.95 to 3.35 Å", "F4 and F6": "1 Te at 1.98 to 2.00 Å", "F7": "1 Te at 1.98 Å and 3 Cs (1 at 2.99, 1 at 3.10 and 1 at 3.41 Å)"}, "lowest_mixture_of_other_formulas": [{"formula": "CsTeF5", "space_group": "Pnma", "share_of_atoms": 0.583, "formation_energy_eV_per_atom": -2.627, "structure_is_from": "the Materials Project"}, {"formula": "TeF4", "space_group": "P2_12_12_1", "share_of_atoms": 0.417, "formation_energy_eV_per_atom": -2.272, "structure_is_from": "the Materials Project"}], "energy_above_that_mixture_meV_per_atom": -4}, "structure": {"cell": {"a": 4.646, "b": 9.421, "c": 9.831, "alpha": 105.38, "beta": 93.08, "gamma": 96.3}, "sites": [["Cs", "2i", 0.1427, 0.2766, 0.0325], ["Te", "2i", 0.119, 0.3952, 0.6562], ["Te", "2i", 0.3628, 0.957, 0.6842], ["F", "2i", 0.0861, 0.4374, 0.3568], ["F", "2i", 0.1211, 0.9535, 0.8422], ["F", "2i", 0.1702, 0.6212, 0.2183], ["F", "2i", 0.2064, 0.7351, 0.475], ["F", "2i", 0.2143, 0.2166, 0.7176], ["F", "2i", 0.2781, 0.0505, 0.4158], ["F", "2i", 0.3133, 0.5213, 0.8386], ["F", "2i", 0.3871, 0.9121, 0.1674], ["F", "2i", 0.4894, 0.7927, 0.7333]], "relaxed_in": "r²SCAN+rVV10", "before_relaxation": {"source": "a guess, made by putting other elements into another crystal's structure, and relaxing or resizing it with learned potentials", "space_group": "P-1", "cell": {"a": 4.979, "b": 9.747, "c": 9.855, "alpha": 108.12, "beta": 95.25, "gamma": 95.65}, "sites": [["Cs", "2i", 0.1357, 0.267, 0.0443], ["Te", "2i", 0.1229, 0.3914, 0.6612], ["Te", "2i", 0.3678, 0.9637, 0.683], ["F", "2i", 0.08, 0.4506, 0.3577], ["F", "2i", 0.129, 0.9588, 0.8325], ["F", "2i", 0.1407, 0.6189, 0.213], ["F", "2i", 0.1828, 0.7507, 0.4764], ["F", "2i", 0.231, 0.2269, 0.7289], ["F", "2i", 0.299, 0.0508, 0.4133], ["F", "2i", 0.3172, 0.5298, 0.843], ["F", "2i", 0.3932, 0.9095, 0.1556], ["F", "2i", 0.4828, 0.8032, 0.7304]]}}, "notes_on_the_results": {"notes": ["The strongest bonds, judged by their lengths, form layers, and the shortest contact between those is Te–F at 2.52 Å.", "No moments survive from a start with parallel spins.", "The band gap is indirect, from the zone-boundary point k = (0.5, −0.5, 0.5) to the zone-boundary point k = (0.5, 0, −0.5). The least direct gap lies at the zone-boundary point k = (0.5, −0.5, 0.5). Here k is in the reciprocal axes of the conventional cell."]}, "run_times": {"relaxation_and_ground_state": ["The learned potential PET-MAD, first guess at the structure, which DFT may not use (24 atoms): 19 s on 4 vCPUs (AMD EPYC).", "Our DFT code, r²SCAN+rVV10 single point (24 atoms, 24 k-points, spin-polarised): 18 s on 16 vCPUs (Intel Xeon).", "Our DFT code, r²SCAN+rVV10 single point (24 atoms, 16 k-points): 15 s on 4 vCPUs (Intel Xeon).", "Our DFT code, r²SCAN+rVV10 relaxation, 2 runs (24 atoms): 17 s (96 k-points, 2 steps) and 34 s (24 k-points, 11 steps) on 16 vCPUs (AMD EPYC).", "Our DFT code, r²SCAN+rVV10 single point with band energies, 3 runs (24 atoms, 24 k-points): from 17 s (bands at 15 k-points) to 25 s (bands at 101 k-points) on 16 vCPUs (Intel Xeon), summing to 64 s.", "Our DFT code, r²SCAN+rVV10+SOC single point with band energies (24 atoms, 16 k-points, bands at 11 k-points): 21 s on 16 vCPUs (Intel Xeon).", "Together these used 43 vCPU-minutes."]}}